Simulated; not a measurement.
{"formula": "Ba2PtCu", "space_group": "P2_1/m", "property": "relaxed structure and formation energy", "method": {"name": "r²SCAN", "program": "our DFT code", "known_error": "On alloys and other crystals with few anions or none in our tests, it missed measured formation enthalpies by 0.05 eV per atom and volumes by 1.5% on average. Its competing phases and elements may have used any of our builds. Put on one zero, their energies agreed within 0.13 meV per atom in nine of ten, but about one magnetic run in fifty ended in another state."}, "notes": ["A learned potential took the relaxation's first steps, and DFT finished it. No distortion of lower symmetry was looked for, except any that an order of spins or orbitals brings, so the crystal may be unstable against one.", "The values with spin–orbit coupling rest on a further run, with no atom moved. All the others leave it out. In our tests on six compounds, our DFT code and VASP differed by 0.01 eV per atom on average in the coupling's effect on the formation energy.", "The hull is built from a list of measured and predicted phases of these elements, in the same method. Most of those were relaxed by a learned potential and then loosely by DFT, which in a few left the potential's cell as it was.", "In our tests the cohesive energies of 22 transition metals missed by 0.4 eV per atom on average, and a compound carries its elements' errors in proportion.", "The states at the Fermi level are averaged over about 0.1 eV.", "A label such as Ba1 counts that element's sites, in the structure's order.", "The formation energy is relative to bcc Ba, fcc Pt and fcc Cu."], "caution": "Some of these results are doubtful; see the notes after them.", "values": {"formation_energy_eV_per_atom": -0.474, "energy_above_hull_meV_per_atom": 68, "cohesive_energy_eV_per_atom": 3.89, "band_gap_eV": 0.0, "states_at_fermi_level_per_eV_per_atom": 0.58, "unenhanced_sommerfeld_coefficient_mJ_per_K2_per_mol_of_atoms": 1.38, "density_g_per_cm3": 7.19, "volume_Å3_per_atom": 30.81, "magnetic_order": "none", "formation_energy_with_spin_orbit_eV_per_atom": -0.448, "band_gap_with_spin_orbit_eV": 0.0, "states_at_fermi_level_with_spin_orbit_per_eV_per_atom": 0.57, "dimensions_of_bonding": 3, "is_polar": false, "nearest_neighbours_Å": {"Pt–Cu": 2.64, "Ba–Cu": 3.2}, "neighbours": {"Ba1": "4 Cu (1 at 3.20, 2 at 3.38 and 1 at 3.71 Å), 3 Pt (1 at 3.27 and 2 at 3.31 Å) and 6 Ba (2 at 3.98, 2 at 4.17 and 2 at 4.27 Å)", "Ba2": "3 Cu (1 at 3.22 and 2 at 3.39 Å), 4 Pt (1 at 3.31, 2 at 3.33 and 1 at 3.64 Å) and 6 Ba (2 at 4.07, 2 at 4.10 and 2 at 4.17 Å)", "Pt": "2 Cu at 2.64 Å (119° apart) and 7 Ba at 3.27 to 3.64 Å", "Cu": "2 Pt at 2.64 Å (119° apart) and 7 Ba at 3.20 to 3.71 Å"}, "lowest_mixture_of_other_formulas": [{"formula": "Ba2Pt", "space_group": "R-3m", "share_of_atoms": 0.75, "formation_energy_eV_per_atom": -0.723, "structure_is_from": "Alexandria"}, {"formula": "Cu", "share_of_atoms": 0.25}], "energy_above_that_mixture_meV_per_atom": 68}, "structure": {"cell": {"a": 6.426, "b": 4.538, "c": 9.043, "beta": 110.83}, "sites": [["Ba", "2e", 0.1989, 0.25, 0.4267], ["Ba", "2e", 0.7155, 0.25, 0.9341], ["Pt", "2e", 0.1653, 0.25, 0.7787], ["Cu", "2e", 0.6659, 0.25, 0.2765]], "relaxed_in": "r²SCAN", "before_relaxation": {"source": "a guess, made by putting other elements into a known structure and scaling its cell", "space_group": "P2_1/m", "cell": {"a": 6.348, "b": 4.651, "c": 9.013, "beta": 110.18}, "sites": [["Ba", "2e", 0.2003, 0.25, 0.4256], ["Ba", "2e", 0.7192, 0.25, 0.9338], ["Pt", "2e", 0.1593, 0.25, 0.7806], ["Cu", "2e", 0.6569, 0.25, 0.2793]]}}, "notes_on_the_results": {"notes": ["Another structure of this formula, one from Alexandria in space group R3m, lies 19 meV per atom below the crystal. That structure has a formation energy of −0.493 eV per atom and 36.7 Å³ per atom, and is listed with 4 atoms in its primitive cell. On its own mesh of k-points, that structure's gap is zero in r²SCAN.", "No lower state came from starting with parallel or opposed spins."]}, "run_times": {"relaxation_and_ground_state": ["The learned potential PET-MAD, first guess at the structure, which DFT may not use (8 atoms): 13 s on 4 vCPUs (Intel Xeon).", "Our DFT code, r²SCAN single point, 9 runs (8 atoms): from 18 s (140 k-points, light settings) to 59 s (140 k-points, spin-polarised, light settings) on 4 vCPUs (Intel Xeon), summing to 4.8 min.", "Our DFT code, r²SCAN single point, 3 runs: from 5 s (8 atoms, 336 k-points) to 11 s (16 atoms, 72 k-points, spin-polarised, light settings) on 16 vCPUs (AMD EPYC), summing to 27 s.", "Our DFT code, r²SCAN relaxation (8 atoms, 168 k-points, 5 steps): 8 s on 16 vCPUs (AMD EPYC).", "Our DFT code, r²SCAN single point with band energies (8 atoms, 200 k-points, bands at 282 k-points): 7 s on 16 vCPUs (AMD EPYC).", "Our DFT code, r²SCAN single point with density of states (8 atoms, 96 k-points, 768-point k-mesh for the density of states): 8 s on 16 vCPUs (AMD EPYC).", "Our DFT code, r²SCAN+SOC single point with density of states (8 atoms, 96 k-points, 768-point k-mesh for the density of states): 92 s on 16 vCPUs (Intel Xeon).", "Together these used 58 vCPU-minutes."]}}